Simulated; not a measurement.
{"material": "amorphous Mg₀.₉Be₀.₁O₁ on GaN", "family": "amorphous insulators on GaN and silicon carbide", "design": {"channel": "GaN", "host": "Mg", "guest": "Be", "share": 0.1, "nitrogen": 0}, "what": "one cell of amorphous Mg₀.₉Be₀.₁O₁", "formula": "Be7Mg60O67", "method": "Quenched from the melt with the learned potential PET-MAD, which also gave the vibrations, and relaxed with its cell in r²SCAN (our DFT code). The gap with vibrations is from one snapshot, so its difference from the gap at rest is noisy. A gap is at Γ. It passes over one filled level for every 20 anions, and up to as many empty ones that are spread over fewer than ten atoms. The optical permittivity is from r²SCAN in VASP.", "check_against_measurements": {"summary": "Barriers for holes were compared with 18 photoemission values from three groups, mostly of simple oxides on GaN. A change of insulator within one group's values was 0.63 eV off, against 1.03 eV for predicting no change, but among the metal oxides alone it was hardly better than predicting no change. Barriers for electrons failed the same check (1.6 eV off, no better than no change), and oxynitrides, the interface's own dipole and the other properties are unchecked.", "properties": {"barrier for holes": {"bar": "missed, with an error in a change of 0.63 eV, where 0.5 was allowed and predicting no change gives 1.03", "least_change_taken_as_resolved": "0.65 eV"}}, "failed": {"barrier for electrons": "an error in a change of 1.63 eV, against a bar of 0.50 and 1.60 for predicting no change"}}, "known_limit": "Against 12 measured cases on GaN and SiC, ten of this method's conduction edges were within about 0.8 eV, as often high as low. MgO's was about 3 eV too low, and that of an oxide of Al and Ti 1.5 eV too high. So a change in the barrier for electrons between insulators was no better than predicting none.", "caveats": ["By our own rule, a cell is partly crystallised if its cations' strongest Bragg peak is over half a perfect crystal's. Glassy ones have 0.15 to 0.4 of it, and some lie between.", "The hybrid's gaps of these glasses can miss those of real films by about 2 eV either way. Silica's is 9.9 eV against a measured 8.9 (Afanas'ev and Stesmans, 2000), and MgO's barriers on GaN are 2.3 eV for holes and 0.1 for electrons, against a measured 1.2 and 2.8 (Supardan and colleagues, 2019)."], "quench_ps": 13.8, "partly_crystallised": false, "density_g_cm3": 2.828, "optical_permittivity_zz": 2.859, "gap_ev": {"r2scan": 3.454, "hse06": 4.412, "dielectric_dependent_pbe0": 6.085, "dielectric_dependent_pbe0_with_vibrations": 5.892}, "cations": {"Be": {"anions_around": 3.571, "median_bond_angstrom": 1.588}, "Mg": {"anions_around": 4.467, "median_bond_angstrom": 2.018}}, "largest_force_left_ev_angstrom": 0.033, "structure_from_learned_potential": {"lattice_angstrom": [[11.504, 0.0, 0.0], [0.0, 11.504, 0.0], [0.0, 0.0, 11.504]], "sites_fractional": [["Be", 0.227, 0.1726, 0.7867], ["O", 0.2958, 0.8032, 0.2162], ["O", 0.1934, 0.848, 0.4512], ["Be", 0.8699, 0.1109, 0.3223], ["O", 0.0735, 0.7178, 0.6951], ["O", 0.4158, 0.1122, 0.082], ["O", 0.5823, 0.7464, 0.1515], ["O", 0.8, 0.2999, 0.0897], ["Mg", 0.0372, 0.9248, 0.4333], ["Mg", 0.2482, 0.791, 0.0534], ["O", 0.5859, 0.4011, 0.1696], ["Mg", 0.1066, 0.5417, 0.567], ["Mg", 0.3307, 0.2139, 0.2444], ["Mg", 0.2081, 0.7625, 0.5969], ["O", 0.9096, 0.8539, 0.5205], ["O", 0.4039, 0.5167, 0.3192], ["Mg", 0.128, 0.1815, 0.367], ["Be", 0.9386, 0.8094, 0.2198], ["O", 0.8708, 0.5511, 0.1008], ["Mg", 0.8966, 0.4383, 0.9733], ["Mg", 0.5764, 0.9044, 0.2377], ["O", 0.1489, 0.4157, 0.463], ["O", 0.1663, 0.9403, 0.0515], ["Be", 0.4995, 0.0977, 0.1958], ["Mg", 0.6678, 0.2287, 0.1976], ["O", 0.2837, 0.3624, 0.1671], ["Mg", 0.7767, 0.9405, 0.5799], ["Mg", 0.7271, 0.6188, 0.8612], ["Mg", 0.6459, 0.8782, 0.7897], ["Mg", 0.4268, 0.4382, 0.1012], ["O", 0.6714, 0.912, 0.9625], ["O", 0.516, 0.0025, 0.7845], ["O", 0.6252, 0.8467, 0.6047], ["O", 0.846, 0.1005, 0.6031], ["Mg", 0.1584, 0.7479, 0.3044], ["Mg", 0.4495, 0.1277, 0.4342], ["Mg", 0.1013, 0.0449, 0.9316], ["O", 0.2679, 0.0796, 0.8752], ["Mg", 0.9342, 0.226, 0.1543], ["O", 0.4385, 0.9973, 0.2711], ["Mg", 0.5939, 0.3498, 0.9027], ["O", 0.2292, 0.2909, 0.8554], ["O", 0.0504, 0.1681, 0.7714], ["Mg", 0.1367, 0.5421, 0.8511], ["Mg", 0.1383, 0.8011, 0.8311], ["O", 0.7621, 0.5648, 0.701], ["Mg", 0.192, 0.5546, 0.0846], ["Mg", 0.7314, 0.214, 0.5346], ["Mg", 0.4063, 0.6538, 0.9055], ["O", 0.3715, 0.3816, 0.6418], ["O", 0.0584, 0.1928, 0.0341], ["O", 0.6404, 0.3721, 0.4491], ["Mg", 0.5127, 0.9739, 0.6117], ["Mg", 0.9507, 0.5408, 0.2557], ["Mg", 0.8686, 0.7122, 0.4482], ["O", 0.8651, 0.0539, 0.9435], ["Be", 0.7562, 0.347, 0.3754], ["Mg", 0.9744, 0.3172, 0.6823], ["Mg", 0.0626, 0.0103, 0.173], ["O", 0.5811, 0.707, 0.8454], ["Mg", 0.7646, 0.3998, 0.7445], ["O", 0.504, 0.5745, 0.5907], ["O", 0.9491, 0.5845, 0.5275], ["Mg", 0.5371, 0.4045, 0.5935], ["O", 0.8951, 0.6996, 0.2827], ["Be", 0.1039, 0.1395, 0.6464], ["O", 0.0496, 0.4718, 0.7242], ["O", 0.3884, 0.8206, 0.9557], ["Mg", 0.7456, 0.7409, 0.2077], ["O", 0.8905, 0.3227, 0.8445], ["O", 0.3005, 0.2242, 0.4108], ["Mg", 0.4161, 0.6207, 0.4524], ["Be", 0.9663, 0.1081, 0.5341], ["O", 0.3872, 0.9868, 0.5088], ["Mg", 0.5587, 0.794, 0.9944], ["Mg", 0.1314, 0.3167, 0.1232], ["O", 0.7134, 0.6515, 0.479], ["O", 0.4694, 0.7595, 0.376], ["O", 0.1284, 0.5808, 0.2429], ["Mg", 0.9093, 0.059, 0.773], ["O", 0.1975, 0.1017, 0.2332], ["O", 0.0423, 0.8697, 0.2683], ["O", 0.7119, 0.8655, 0.3235], ["O", 0.8815, 0.6906, 0.8732], ["Mg", 0.7935, 0.5055, 0.5166], ["Mg", 0.2355, 0.4606, 0.3226], ["O", 0.0239, 0.9229, 0.8336], ["O", 0.8481, 0.439, 0.3546], ["O", 0.8348, 0.3507, 0.5893], ["O", 0.6392, 0.1874, 0.9033], ["O", 0.8932, 0.0708, 0.1969], ["Mg", 0.6374, 0.6651, 0.6352], ["Mg", 0.3498, 0.3912, 0.8113], ["O", 0.3633, 0.5973, 0.0685], ["O", 0.3044, 0.5573, 0.8137], ["Mg", 0.9325, 0.6136, 0.7061], ["Mg", 0.3522, 0.8849, 0.3762], ["Mg", 0.245, 0.9909, 0.5965], ["Mg", 0.623, 0.7836, 0.4391], ["O", 0.0471, 0.2283, 0.5474], ["O", 0.8116, 0.9097, 0.7444], ["Mg", 0.0645, 0.2918, 0.8935], ["Mg", 0.7874, 0.9889, 0.0893], ["Mg", 0.8013, 0.208, 0.9431], ["Mg", 0.3604, 0.9429, 0.8365], ["O", 0.2404, 0.1554, 0.6535], ["O", 0.8748, 0.8258, 0.0973], ["Mg", 0.8663, 0.8747, 0.9044], ["O", 0.2625, 0.6194, 0.5368], ["Mg", 0.3531, 0.5496, 0.6551], ["O", 0.4367, 0.3557, 0.9505], ["Mg", 0.3019, 0.9904, 0.1526], ["Mg", 0.251, 0.3001, 0.5522], ["O", 0.7768, 0.2127, 0.3485], ["Mg", 0.9547, 0.6827, 0.0235], ["Mg", 0.3364, 0.211, 0.9703], ["Mg", 0.9815, 0.8665, 0.6733], ["O", 0.0802, 0.4423, 0.9951], ["Mg", 0.9871, 0.3593, 0.4314], ["O", 0.5047, 0.2128, 0.2825], ["O", 0.6089, 0.3351, 0.729], ["Mg", 0.7254, 0.4587, 0.1058], ["O", 0.9748, 0.0833, 0.3998], ["Mg", 0.5714, 0.0558, 0.9794], ["O", 0.1322, 0.6844, 0.972], ["Mg", 0.5206, 0.3881, 0.3246], ["Mg", 0.4299, 0.6814, 0.2161], ["O", 0.2638, 0.8664, 0.7195], ["O", 0.6299, 0.0618, 0.1484], ["O", 0.5832, 0.1273, 0.5683], ["O", 0.0394, 0.3042, 0.2677], ["O", 0.0667, 0.0136, 0.5952], ["O", 0.7154, 0.4659, 0.9314], ["Mg", 0.5814, 0.1642, 0.7404]]}, "structure_after_r2scan": {"lattice_angstrom": [[11.154, 0.06, 0.204], [0.06, 11.85, 0.07], [0.204, 0.07, 11.525]], "sites_fractional": [["Be", 0.2218, 0.1652, 0.7846], ["O", 0.2934, 0.7718, 0.2232], ["O", 0.1912, 0.8507, 0.4609], ["Be", 0.8795, 0.1283, 0.3305], ["O", 0.0715, 0.7201, 0.7127], ["O", 0.4193, 0.1251, 0.081], ["O", 0.5776, 0.714, 0.1384], ["O", 0.8032, 0.3022, 0.0896], ["Mg", 0.034, 0.9278, 0.4445], ["Mg", 0.2377, 0.7998, 0.0671], ["O", 0.5762, 0.3871, 0.1738], ["Mg", 0.1117, 0.5342, 0.5498], ["Mg", 0.3383, 0.2094, 0.242], ["Mg", 0.2055, 0.7598, 0.6016], ["O", 0.9015, 0.8577, 0.5319], ["O", 0.404, 0.5197, 0.3232], ["Mg", 0.1336, 0.1896, 0.3739], ["Be", 0.9385, 0.8052, 0.2205], ["O", 0.8431, 0.5658, 0.1031], ["Mg", 0.8971, 0.4624, 0.9575], ["Mg", 0.5439, 0.8457, 0.2375], ["O", 0.1422, 0.4087, 0.4544], ["O", 0.1627, 0.9479, 0.068], ["Be", 0.5109, 0.0844, 0.1969], ["Mg", 0.6677, 0.2308, 0.1999], ["O", 0.2869, 0.3574, 0.1765], ["Mg", 0.7755, 0.9583, 0.5941], ["Mg", 0.7268, 0.607, 0.8552], ["Mg", 0.6442, 0.8785, 0.7918], ["Mg", 0.4258, 0.424, 0.0902], ["O", 0.6677, 0.9109, 0.9661], ["O", 0.5175, 0.0013, 0.7802], ["O", 0.6299, 0.8546, 0.6033], ["O", 0.8435, 0.1138, 0.6127], ["Mg", 0.1515, 0.7342, 0.3171], ["Mg", 0.4544, 0.1391, 0.4468], ["Mg", 0.0895, 0.0493, 0.9466], ["O", 0.2631, 0.075, 0.8781], ["Mg", 0.9382, 0.2146, 0.1408], ["O", 0.4404, 0.9724, 0.238], ["Mg", 0.59, 0.3423, 0.8851], ["O", 0.2322, 0.2825, 0.8439], ["O", 0.0596, 0.1728, 0.7694], ["Mg", 0.1138, 0.5666, 0.8412], ["Mg", 0.1464, 0.8081, 0.8374], ["O", 0.7606, 0.5644, 0.6917], ["Mg", 0.1876, 0.5613, 0.0766], ["Mg", 0.7282, 0.2278, 0.5415], ["Mg", 0.3974, 0.6535, 0.9053], ["O", 0.3645, 0.3903, 0.6415], ["O", 0.0816, 0.2035, 0.037], ["O", 0.6276, 0.3695, 0.4487], ["Mg", 0.5089, 0.9748, 0.609], ["Mg", 0.9419, 0.5421, 0.2498], ["Mg", 0.8761, 0.7222, 0.4476], ["O", 0.8899, 0.0817, 0.9425], ["Be", 0.7492, 0.3542, 0.3759], ["Mg", 0.9885, 0.322, 0.678], ["Mg", 0.0676, 0.0072, 0.2025], ["O", 0.59, 0.7121, 0.8393], ["Mg", 0.7711, 0.4023, 0.7345], ["O", 0.5034, 0.5789, 0.5937], ["O", 0.9576, 0.599, 0.5217], ["Mg", 0.5344, 0.4119, 0.5941], ["O", 0.8971, 0.6972, 0.2814], ["Be", 0.112, 0.1379, 0.6449], ["O", 0.0643, 0.4732, 0.7081], ["O", 0.3798, 0.8163, 0.955], ["Mg", 0.7489, 0.7112, 0.1898], ["O", 0.8975, 0.335, 0.8392], ["O", 0.3154, 0.2446, 0.41], ["Mg", 0.4263, 0.6262, 0.449], ["Be", 0.9679, 0.1119, 0.5409], ["O", 0.3914, 0.9906, 0.4943], ["Mg", 0.5555, 0.7905, 0.9916], ["Mg", 0.1277, 0.3323, 0.1274], ["O", 0.7158, 0.6634, 0.4762], ["O", 0.4775, 0.7668, 0.3777], ["O", 0.1232, 0.5706, 0.2397], ["Mg", 0.9221, 0.0662, 0.77], ["O", 0.2082, 0.0917, 0.2563], ["O", 0.0364, 0.8637, 0.2827], ["O", 0.7067, 0.8586, 0.2868], ["O", 0.9079, 0.6137, 0.8726], ["Mg", 0.7988, 0.5186, 0.5107], ["Mg", 0.2375, 0.4568, 0.3186], ["O", 0.0223, 0.92, 0.8485], ["O", 0.8413, 0.4466, 0.3536], ["O", 0.8496, 0.361, 0.5776], ["O", 0.6433, 0.1863, 0.8932], ["O", 0.8969, 0.0716, 0.2102], ["Mg", 0.6353, 0.6729, 0.6344], ["Mg", 0.3341, 0.4003, 0.8118], ["O", 0.3644, 0.5791, 0.0596], ["O", 0.2944, 0.5652, 0.8123], ["Mg", 0.9381, 0.6048, 0.6957], ["Mg", 0.3465, 0.8871, 0.3691], ["Mg", 0.2455, 0.984, 0.5916], ["Mg", 0.6355, 0.7996, 0.4369], ["O", 0.0586, 0.2235, 0.5466], ["O", 0.8121, 0.9214, 0.7574], ["Mg", 0.0679, 0.2963, 0.8953], ["Mg", 0.77, 0.9684, 0.1691], ["Mg", 0.8037, 0.2211, 0.9403], ["Mg", 0.3604, 0.9439, 0.8372], ["O", 0.2521, 0.1457, 0.6491], ["O", 0.878, 0.8258, 0.0961], ["Mg", 0.852, 0.9217, 0.9323], ["O", 0.2599, 0.6237, 0.5287], ["Mg", 0.3438, 0.5528, 0.6519], ["O", 0.4307, 0.3523, 0.9401], ["Mg", 0.3052, 0.0092, 0.1377], ["Mg", 0.2498, 0.3015, 0.5553], ["O", 0.7823, 0.2243, 0.3567], ["Mg", 0.95, 0.688, 0.0152], ["Mg", 0.332, 0.2081, 0.9621], ["Mg", 0.9727, 0.8626, 0.6904], ["O", 0.0802, 0.4496, 0.9947], ["Mg", 0.9758, 0.3546, 0.4264], ["O", 0.5097, 0.191, 0.288], ["O", 0.6196, 0.3255, 0.7115], ["Mg", 0.7143, 0.4495, 0.0984], ["O", 0.9773, 0.0833, 0.4087], ["Mg", 0.5863, 0.061, 0.9855], ["O", 0.1303, 0.6952, 0.9784], ["Mg", 0.5007, 0.3751, 0.329], ["Mg", 0.4196, 0.6492, 0.2047], ["O", 0.272, 0.865, 0.716], ["O", 0.6433, 0.0772, 0.1427], ["O", 0.5874, 0.1224, 0.5684], ["O", 0.0318, 0.29, 0.2687], ["O", 0.0609, 0.0152, 0.6069], ["O", 0.703, 0.4592, 0.9247], ["Mg", 0.585, 0.1573, 0.7373]]}, "run_times": ["r²SCAN and HSE06 on the channel's crystal in our DFT code (4 atoms): 11 s on 16 vCPUs (Intel Xeon).", "melt, quench and vibrations of the glass with PET-MAD, 6 runs (134 atoms): 1,960 to 3,167 s each on 4 vCPUs (AMD EPYC).", "r²SCAN relaxation of the glass in our DFT code, 6 runs (134 atoms): 152 to 632 s each on 16 vCPUs (AMD EPYC, Intel Xeon).", "levels of the glass in our DFT code, once with HSE06 and twice with dielectric-dependent PBE0, 6 runs (134 atoms): 310 to 673 s each on 16 vCPUs (AMD EPYC, Intel Xeon).", "melt and quench of the insulator on the channel with PET-MAD, 10 runs (317 atoms): 960 to 3,213 s each on 16 vCPUs (AMD EPYC, Intel Xeon).", "r²SCAN relaxation of the stack in our DFT code, 10 runs (407 atoms): 341 to 973 s each on 16 vCPUs (AMD EPYC, Intel Xeon)."]}